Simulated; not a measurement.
{"formula": "K3AuTe", "space_group": "Cmcm", "property": "relaxed structure and formation energy", "method": {"name": "r²SCAN+rVV10", "program": "our DFT code"}, "notes": ["A learned potential took the relaxation's first steps, and DFT finished it. No distortion of lower symmetry was looked for, except any that an order of spins or orbitals brings, so the crystal may be unstable against one.", "The values with spin–orbit coupling rest on a further run, with no atom moved. All the others leave it out. In our tests on six compounds, our DFT code and VASP differed by 0.01 eV per atom on average in the coupling's effect on the formation energy.", "The hull is built from a list of measured and predicted phases of these elements, in the same method. Most of those were relaxed by a learned potential and then loosely by DFT, which in a few left the potential's cell as it was.", "In our tests the cohesive energies of 22 transition metals missed by 0.4 eV per atom on average, and a compound carries its elements' errors in proportion.", "A label such as K1 counts that element's sites, in the structure's order.", "The formation energy is relative to bcc K, fcc Au and trigonal Te.", "Our list of phases has no other structure of this formula, so none was compared.", "The gap in r²SCAN+rVV10 is typically 20 to 30% too narrow, by our tests.", "With spin–orbit coupling a gap in r²SCAN+rVV10 is usually too narrow, so it needn't be nearer the real one than the gap without."], "structure": {"cell": {"a": 5.746, "b": 17.091, "c": 7.883}, "sites": [["K", "4a", 0, 0, 0], ["K", "8f", 0, 0.3367, 0.0075], ["Au", "4c", 0, 0.5098, 0.25], ["Te", "4c", 0, 0.8294, 0.25]], "relaxed_in": "r²SCAN+rVV10", "before_relaxation": {"source": "a calculated one from the Alexandria database", "space_group": "Cmcm", "cell": {"a": 5.846, "b": 17.275, "c": 8.105}, "sites": [["K", "4a", 0, 0, 0], ["K", "8f", 0, 0.3342, 0.0115], ["Au", "4c", 0, 0.5133, 0.25], ["Te", "4c", 0, 0.8296, 0.25]]}}, "values": {"formation_energy_eV_per_atom": -0.777, "energy_above_hull_meV_per_atom": 54, "cohesive_energy_eV_per_atom": 2.59, "band_gap_eV": 1.97, "gap_is_direct": false, "least_direct_gap_eV": 2.02, "density_g_per_cm3": 3.79, "volume_Å3_per_atom": 38.71, "magnetic_order": "none", "formation_energy_with_spin_orbit_eV_per_atom": -0.749, "band_gap_with_spin_orbit_eV": 1.83, "least_direct_gap_with_spin_orbit_eV": 1.84, "dimensions_of_bonding": 3, "is_polar": false, "nearest_neighbours_Å": {"K–Au": 3.32, "K–Te": 3.45}, "neighbours": {"K1": "4 Au at 3.49 Å, 2 Te at 3.52 Å and 6 K (2 at 3.94 and 4 at 4.01 Å)", "K2": "2 Au at 3.32 and 3.52 Å, 3 Te (2 at 3.45 and 1 at 3.49 Å) and 6 K at 3.82 to 4.13 Å", "Au": "8 K (2 at 3.32, 4 at 3.49 and 2 at 3.52 Å)", "Te": "8 K (4 at 3.45, 2 at 3.49 and 2 at 3.52 Å) [TeK₈ cube]"}, "shortest_distances_of_other_pairs_Å": {"Au–Au": 3.96}, "lowest_mixture_of_other_formulas": [{"formula": "K2Te", "space_group": "Fm-3m", "share_of_atoms": 0.6, "formation_energy_eV_per_atom": -1.205, "structure_is_from": "the Materials Project"}, {"formula": "K3Au2", "space_group": "C2/c", "share_of_atoms": 0.2, "formation_energy_eV_per_atom": -0.233, "structure_is_from": "our own calculations"}, {"formula": "K2Au3", "space_group": "Immm", "share_of_atoms": 0.2, "formation_energy_eV_per_atom": -0.31, "structure_is_from": "the Materials Project"}], "energy_above_that_mixture_meV_per_atom": 54}, "notes_on_the_results": {"notes": ["The relaxed crystal is itself among the listed phases, one from Alexandria.", "No moments survive from a start with parallel spins.", "The band gap is indirect, from a point near k = (0.11, 1, 0) to a point near k = (0.44, 0, 0). The least direct gap lies at the zone-boundary point k = (0, 1, 0). Here k is in the reciprocal axes of the conventional cell."], "on_the_method": {"known_error": "On compounds with a large volume per atom in our tests, it missed measured formation enthalpies by 0.06 eV per atom and volumes by 1.7% on average. Its competing phases and elements may have used any of our builds. Put on one zero, their energies agreed within 0.13 meV per atom in nine of ten, but about one magnetic run in fifty ended in another state."}}, "run_times": {"relaxation_and_ground_state": ["The learned potential PET-MAD, first guess at the structure, which DFT may not use (10 atoms): 11 s on 4 vCPUs (Intel Xeon).", "Our DFT code, r²SCAN+rVV10 single point, 2 runs (10 atoms, 24 k-points): 13 s and 16 s (spin-polarised) on 4 vCPUs (Intel Xeon).", "Our DFT code, r²SCAN+rVV10 relaxation (10 atoms, 24 k-points, 5 steps): 20 s on 4 vCPUs (Intel Xeon).", "Our DFT code, r²SCAN+rVV10 relaxation (10 atoms, 120 k-points, 2 steps): 6 s on 16 vCPUs (AMD EPYC).", "Our DFT code, r²SCAN+rVV10 single point with band energies (10 atoms, 24 k-points, bands at 50 k-points): 7 s on 16 vCPUs (Intel Xeon).", "Our DFT code, r²SCAN+rVV10 single point with band energies (10 atoms, 24 k-points, bands at 32 k-points): 28 s on 4 vCPUs (Intel Xeon).", "Our DFT code, r²SCAN+rVV10+SOC single point with band energies, 2 runs (10 atoms, 24 k-points): 12 s (bands at 12 k-points) and 15 s (with a search for the band edges over many further k-points) on 16 vCPUs (Intel Xeon).", "Together these used 17 vCPU-minutes."]}}